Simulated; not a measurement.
{"material": "amorphous La₄₄Ta₃₁Al₂₅ oxide", "nominal_atomic_percent": {"Al": 8.9, "La": 15.66, "O": 64.41, "Ta": 11.03}, "how_its_cells_were_made": "The learned potential PET-MAD-S 1.6 cooled 6 melts of about 101 atoms (starting temperature 4100 to 4500 K) at 90 to 99 K/ps, with its pressure corrected to DFT's, to 45% of their starting temperature, and then to 300 K in a few ps. VASP, in r²SCAN+rVV10 without spin, then relaxed each glass's atoms and volume at 0 K. Springs kept the hot anions from pairing. So fast a quench leaves more disorder than a real glass has, and the composition may really crystallise or unmix.", "cell": "Number 4 of 6. One cell's values scatter about the glass's.", "atoms_in_the_cell": {"Al": 9, "La": 16, "O": 65, "Ta": 11}, "structure": {"method": "A learned potential's quench, last relaxed in r²SCAN+rVV10 by our DFT code.", "cubic_cell_side_angstrom": 11.262, "positions_angstrom": {"Al": [[10.55, 4.85, 3.97], [0.18, 5.66, 0.94], [1.93, 4.95, 5.46], [1.35, 1.74, 8.68], [2.81, 8.24, 9.6], [10.76, 2.87, 10.33], [3.46, 2.88, 4.26], [1.94, 10.54, 7.67], [9.52, 5.4, 10.08]], "La": [[7.72, 8.09, 8.25], [4.97, 5.75, 6.49], [10.8, 1.76, 2.56], [7.81, 3.28, 0.36], [8.68, 4.66, 6.96], [9.2, 10.75, 4.82], [10.92, 8.21, 9.83], [1.98, 11.05, 11.14], [3.44, 6.11, 2.12], [7.63, 7.54, 0.68], [2.53, 10.81, 4.05], [2.11, 4.85, 9.2], [8.63, 11.03, 0.23], [6.33, 0.87, 2.73], [5.77, 8.23, 4.07], [5.4, 1.27, 9.76]], "O": [[2.2, 6.16, 4.24], [10.92, 4.57, 2.29], [0.32, 10.77, 3.1], [4.89, 1.91, 4.44], [1.71, 6.95, 9.91], [8.72, 8.99, 10.23], [10.06, 6.68, 0.16], [6.35, 7.35, 9.97], [9.31, 3.6, 9.4], [5.0, 7.82, 1.9], [10.54, 1.43, 4.84], [9.94, 2.04, 0.42], [2.6, 0.55, 8.95], [6.5, 9.83, 0.95], [6.76, 1.31, 0.54], [3.67, 8.95, 10.92], [6.47, 3.99, 5.56], [1.06, 7.15, 1.6], [1.43, 8.63, 4.01], [5.11, 1.68, 7.35], [2.47, 9.66, 1.87], [7.65, 6.46, 5.33], [1.36, 2.64, 10.33], [7.85, 5.46, 10.77], [1.54, 3.12, 7.57], [8.96, 4.21, 4.42], [4.31, 5.22, 8.68], [1.63, 9.52, 9.17], [6.31, 3.53, 9.86], [6.87, 3.48, 2.63], [4.95, 5.49, 0.21], [3.9, 2.77, 10.93], [8.72, 0.51, 2.58], [5.67, 10.26, 8.68], [6.16, 8.62, 6.46], [1.31, 9.12, 6.65], [9.36, 8.57, 5.95], [2.03, 1.85, 4.61], [1.96, 4.83, 0.65], [4.74, 10.26, 3.14], [5.41, 5.8, 3.89], [3.44, 4.09, 5.51], [3.74, 8.09, 5.56], [7.98, 6.29, 2.79], [3.39, 3.52, 2.59], [9.2, 11.2, 7.21], [7.08, 0.63, 5.14], [0.52, 4.01, 5.01], [8.03, 0.97, 9.57], [10.87, 1.39, 9.19], [11.05, 4.63, 10.7], [0.95, 0.63, 7.02], [4.24, 0.16, 0.59], [1.85, 6.11, 6.79], [11.23, 9.72, 0.5], [3.88, 8.04, 8.23], [3.45, 10.6, 6.62], [7.83, 8.99, 3.79], [9.59, 6.43, 8.63], [10.56, 6.4, 4.76], [7.73, 2.43, 7.19], [6.8, 5.77, 7.93], [1.69, 1.55, 1.53], [10.12, 8.36, 2.93], [10.26, 2.8, 7.0]], "Ta": [[6.2, 2.06, 5.98], [7.14, 4.89, 3.8], [4.6, 9.63, 1.19], [9.04, 7.54, 4.47], [0.52, 2.21, 5.99], [0.51, 8.93, 2.21], [5.86, 5.41, 9.85], [1.92, 7.71, 5.58], [9.14, 1.48, 8.15], [2.61, 3.06, 0.86], [4.74, 9.44, 7.36]]}}, "density": {"method": "The volume that VASP's r²SCAN+rVV10 gave after the learned potential's quench.", "known_error": "It was 4% from the measured density (root mean square) in 45 oxide glasses and dense films.", "g_per_cm3": 6.39}, "thermal_conductivity": {"method": "Calculated by the harmonic theory of Allen and Feldman, in r²SCAN+rVV10 without spin, by our plane-wave PAW DFT code. That relaxed the cell's atoms again at its volume, to 0.003 eV/Å, and found its force constants by perturbation theory, at 500 eV and Γ. They were interpolated to 4×4×4 wavevectors, with the long-ranged forces of the Born charges. A mode's diffusivity sums its couplings to the others by the heat flux, and we gave that sum's delta function a Gaussian's standard deviation of 1 meV, which is four spacings of the lower half of the modes. The modes have Bose–Einstein statistics, and the structure is frozen at every temperature. Anharmonicity, the long free paths of sound waves, any electrons' heat and a film's interfaces are left out.", "known_error": "It usually reads low, and it failed its check on films. For about 55 bulk oxide glasses at room temperature, it gave a median 0.8 of the measured value, and 0.65 to 1.1 for eight in ten. About a quarter of those were measured as diffusivities, which we multiplied by our own heat capacities. For 19 oxide and nitride films the median was 0.8 too, but that range was 0.5 to 1.6, and it predicted the changes between one laboratory's films no better than assuming none. In–Zn and In–Ga–Zn oxides read 0.45 to 0.75, and no oxide of Hf or Zr could be checked. Other temperatures are nearly unchecked, and the cold values can be much lower still, as Si₃N₄'s was at 100 K.", "cautions": ["Some of these results are doubtful; see the notes after them."], "at_300_k_w_per_m_k": 0.696, "along_x_y_and_z_at_300_k_w_per_m_k": [0.65, 0.695, 0.743], "by_temperature_w_per_m_k": {"100 K": 0.357, "150 K": 0.484, "200 K": 0.578, "250 K": 0.647, "300 K": 0.696, "400 K": 0.758, "500 K": 0.793, "600 K": 0.814}, "notes_on_the_results": {"cautions": ["In this cell, some interpolated modes away from Γ are imaginary, and are left out."]}}, "dielectric_response": {"method": "Perturbation theory in r²SCAN+rVV10 by our DFT code, on a shifted 2×2×2 mesh, with the ions' part from the harmonic modes at Γ. One soft mode can dominate that part in a cell.", "known_error": "These weren't themselves checked against measurements. In 356 oxide cells both constants were a median 2% above those of a method in VASP, whose static constant erred by about 25% against measured oxides. That one was 1.6 to 1.8 times too high for five of nine films with much La or Zr, and only 0.4 to 0.6 of the four highest measured constants, those of Nb₂O₅, SrTa₂O₆, LaLuO₃ and a bismuth borate.", "electronic_dielectric_constant": 3.93, "static_dielectric_constant": 22.2, "mean_born_charges_e": {"Al": 2.9, "La": 4.21, "O": -2.36, "Ta": 5.46}}, "run_times": ["r²SCAN+rVV10 relaxation, perturbation theory with a field and Allen–Feldman sums in our DFT code (101 atoms): 611 s on 16 vCPUs (AMD EPYC)."]}